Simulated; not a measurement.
{"formula": "Ti6NiPd5", "space_group": "C2/m", "property": "electric field gradients and quadrupole couplings", "method": {"name": "r²SCAN", "program": "our DFT code", "known_error": "In our tests on 74 crystals, none a known magnet or with a U, 83 quadrupole couplings lay typically 10% from the measured ones, but small ones can be far off, and in four salts with nearly degenerate d orbitals Fe's Mössbauer splittings were mostly 1.6 to 3 times too large."}, "notes": ["The gradients are for atoms at rest. Vzz is the tensor's principal value of largest size. A coupling is the size of eQVzz/h, for the isotope's tabulated quadrupole moment Q (Stone, IAEA, INDC(NDS)-0833, 2021). A site's number counts its element's sites in the structure's order.", "The gradient at Ni is less sure than the known error says. In our repeats of gradients over 0.3 × 10²¹ V/m² that passed our other checks, our DFT code's and VASP's sizes differed by over a quarter at 17 of 48 sites of Ni and 12 of 44 of Ir, against 4% of all others.", "The gradients are those of the magnetic state, whose order, uneven filling of the orbitals or slight distortion can give a site a gradient or an asymmetry that the structure's symmetry forbids. Where it makes a site's atoms differ, the largest is given. An NQR line leaves out the hyperfine field of that order, which would split it.", "The remaining notes are on the crystal's structure and ground state.", "r²SCAN can give a metal moments that are too large, or that the real one lacks, and can choose the wrong order."], "caution": "Some of these results are doubtful; see the notes after them.", "structure": {"cell": {"a": 13.59, "b": 5.635, "c": 4.731, "beta": 92.59}, "sites": [["Ti", "4g", 0, 0.2428, 0], ["Ti", "8j", 0.1615, 0.2456, 0.6691], ["Ni", "2c", 0, 0, 0.5], ["Pd", "2d", 0, 0.5, 0.5], ["Pd", "4i", 0.1678, 0, 0.1798], ["Pd", "4i", 0.3313, 0, 0.8287]], "relaxed_in": "r²SCAN", "starting_structure": "a calculated one from the Alexandria database"}, "values": {"sites": {"Ti1": {"Vzz_1e21_V_per_m2": -0.31, "asymmetry": 0.45, "Vzz_axis": "at 35° to its shortest bond (to Ni)", "isotope": "49Ti", "quadrupole_coupling_size_MHz": 1.87, "highest_NQR_line_MHz": 0.392}, "Ti2": {"Vzz_1e21_V_per_m2": 0.29, "asymmetry": 0.88, "Vzz_axis": "at 73° to its shortest bond (to Ni)", "isotope": "49Ti", "quadrupole_coupling_size_MHz": 1.74, "highest_NQR_line_MHz": 0.341}, "Ni": {"Vzz_1e21_V_per_m2": -1.41, "asymmetry": 0.13, "isotope": "61Ni", "quadrupole_coupling_size_MHz": 5.5, "highest_NQR_line_MHz": 2.76}, "Pd1": {"Vzz_1e21_V_per_m2": -2.0, "asymmetry": 0.22, "isotope": "105Pd", "quadrupole_coupling_size_MHz": 31.9, "highest_NQR_line_MHz": 9.49}, "Pd2": {"Vzz_1e21_V_per_m2": 0.59, "asymmetry": 0.56, "isotope": "105Pd", "quadrupole_coupling_size_MHz": 9.44, "highest_NQR_line_MHz": 2.68}, "Pd3": {"Vzz_1e21_V_per_m2": 1.15, "asymmetry": 0.52, "isotope": "105Pd", "quadrupole_coupling_size_MHz": 18.4, "highest_NQR_line_MHz": 5.28}}}, "ground_state": {"method": "r²SCAN", "program": "our DFT code", "energy_above_hull_meV_per_atom": 33, "magnetic_order": "antiferromagnetic"}, "notes_on_the_results": {"notes": ["At Ti1, a coarser mesh of k-points changes the gradient by 11%.", "At Ti2, a coarser mesh of k-points changes the gradient by 8%.", "The gradient at Pd1, Pd2 and Pd3 is what is left of large parts that cancel. In our repeats of gradients over 0.3 × 10²¹ V/m² that passed our other checks, our DFT code's and VASP's sizes differed by over a quarter at 3 of 36 sites of Pd and 12 of 55 of Pt.", "At Ni, Pd1, Pd2 and Pd3, a coarser mesh of k-points may change the gradient by up to a quarter, or by 0.04 × 10²¹ V/m² where it is small.", "Where the asymmetry is near 1, Vzz's sign and axis say little."]}, "run_times": {"this_property": ["Our DFT code, r²SCAN single point with electric field gradients, 2 runs (24 atoms, spin-polarised): 3.4 min (270 k-points) and 5.9 min (576 k-points) on 16 vCPUs (Intel Xeon)."]}}